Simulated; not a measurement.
{"formula": "Mg3ZnGa2", "space_group": "Cmmm", "property": "optical response and colour of a metal", "method": {"name": "r²SCAN", "program": "dft", "known_error": "In our tests on 21 metals, its reflectance near 633 nm missed the measured one by 4 percentage points in the median, but by 19 to 28 in copper, TiN and AuAl₂, and in an earlier test by 38 in VN."}, "notes": ["The spectrum is that of independent particles, without local fields or spin–orbit coupling. The free electrons' damping isn't calculated, but taken as 0.1 eV. The transitions between bands are smeared by 0.1 eV, and their lifetimes, which would smooth peaks and dips, are left out.", "A reflectance is a flat surface's at normal incidence, and the colour is that of its mirror reflection in daylight. They and ε are means over polarisations. The film is free-standing and has that mean ε, and the sunlight is AM1.5G. The sphere is far smaller than the wavelength, and a value for a range is a mean over photon energy. The dip is the lowest clear local minimum from 390 to 750 nm, and its place is only rough.", "The lowest plasmon is taken as the first energy at which ε₁ rises through zero with an ε₂ under 2, or under 5 if that zero is sharp. The strongest peak of energy loss can lie far higher. Over 8 eV ε₁ often grazes zero, so the plasmon can be many eV wide, and another zero could have counted. Its energy hasn't been tested against measurement."], "structure": {"cell": {"a": 4.233, "b": 12.728, "c": 4.021}, "sites": [["Mg", "2a", 0, 0, 0], ["Mg", "4i", 0, 0.3338, 0], ["Zn", "2c", 0.5, 0, 0.5], ["Ga", "4j", 0, 0.1652, 0.5]], "relaxed_in": "r²SCAN", "starting_structure": "a calculated one from the Alexandria database"}, "values": {"unscreened_plasma_energy_of_free_electrons_eV": 9.03, "least_unscreened_plasma_energy_over_polarisations_eV": 8.92, "polarisation_of_plasmon_and_onset": "none, as they are those of the mean ε", "lowest_plasmon_eV": 12.89, "interband_onset_eV": null, "reflectance_percent": {"450 nm": 78, "550 nm": 73, "633 nm": 66, "650 nm": 67}, "permittivity_at_633_nm": {"ε1": -14, "ε2": 14}, "dip_in_reflectance": {"wavelength_nm": 640, "reflectance_percent": 66}, "interband_ε2": {"0.5 eV": 62, "0.75 eV": 30, "1 eV": 22, "1.25 eV": 31, "1.5 eV": 20, "2 eV": 15, "3 eV": 11, "5 eV": 1.9}, "plasmonic_quality_−ε1/ε2_at_633_nm": 1.0, "colour_CIELAB": {"L*": 88, "a*": -2, "b*": -4, "C*": 5}, "sunlight_absorbed_by_an_opaque_piece_percent": 17, "daylight_through_a_10_nm_film_percent": 17, "width_of_hyperbolic_range_eV": 0.0, "absorption_of_a_small_sphere_in_water_um2_per_um3": {"400 to 700 nm": 8.6, "700 to 1350 nm": 1.6}, "mean_interband_ε2_from_800_to_2500_nm": 30}, "ground_state": {"method": "r²SCAN", "program": "dft", "energy_above_hull_meV_per_atom": 63, "magnetic_order": "none"}, "notes_on_the_results": {"notes": ["The free electrons' plasma energy is 9.03 eV (9.1 along a, 8.9 along b and 9.1 along c). With the transitions between bands, the lowest plasmon lies at 12.89 eV, where the mean ε₁ rises through zero and ε₂, with the free electrons' part, is 0.18.", "Up to 8 eV, the mean ε₂ of the transitions between bands has local peaks of 32 at 1.3 eV and 23 at 2.2 eV. It is already over 1 at 0.3 eV, the lowest energy that is looked at, so no onset is given. A clear window, in which it stays under 1 just above the plasmon, is looked for only where the plasmon lies under 5 eV.", "At 633 nm, by axis, ε is −23 + 16i along a, −23 + 16i along b and 5.4 + 9.5i along c. Depending on the polarisation, it reflects 81% along a, 81% along b and 35% along c, a contrast of 45 points by the unrounded values.", "Between 0.5 and 5 eV, a small sphere of it in water absorbs with its most prominent peak at 1.87 eV, where its cross-section for each volume is 15 μm² per μm³ and ε is −3.5 + 5.5i for the polarisation that absorbs most. By 5 eV that cross-section has risen further, to 77. The sphere's plasmon needs ε₁ near −3.5 and a small ε₂.", "From 1.91 eV to 2.15 eV, ε₁ is negative for one polarisation and positive for another. But to count as hyperbolic it has to be larger in size than ε₂ in both, and no such range is 0.05 eV wide. Within that stretch it comes nearest at 2.00 eV, where ε is −22 + 17i along a, −22 + 17i along b and 9.1 + 14i along c."]}, "run_times": {"this_property": ["r²SCAN single point with independent-particle optics (6 atoms, 576 k-points, 288-point k-mesh for the optics, 69 bands, k·p interpolation between the k-points): 83 s on 4 vCPUs (AMD EPYC)."]}}